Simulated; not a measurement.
{"formula": "FrPt2S3", "space_group": "R-3m", "property": "spin–orbit splittings at the band edges", "method": {"name": "r²SCAN with spin–orbit coupling", "program": "dft", "known_error": "In our tests on 11 semiconductors with no atom heavier than tellurium, r²SCAN's split-off energies were typically 5% under the measured ones (in Carrier and Wei, arXiv:cond-mat/0403409), while its gaps are usually too narrow, and its spin splittings have had only one test against measurement (Sakano et al., arXiv:1205.3005)."}, "notes": ["The bands, and so the gap, were made self-consistent with spin–orbit coupling, with no atom moved.", "The crystal has an inversion, which with time reversal keeps every level twofold, so no band's spins are split.", "Coordinates of k are in the reciprocal axes of the conventional cell.", "The remaining notes are on the crystal's structure and ground state.", "Nearly all the compounds of Fr from which the hull is built are copies of like elements' compounds, so a missing competing phase is likelier than usual.", "The gap in r²SCAN+rVV10 is typically 20 to 30% too narrow, by our tests.", "With spin–orbit coupling a gap in r²SCAN+rVV10 is usually too narrow, so it needn't be nearer the real one than the gap without."], "values": {"r²SCAN_gap_without_the_coupling_eV": 1.47, "r²SCAN_gap_with_the_coupling_eV": 1.36, "valence_top_at": "Γ", "conduction_bottom_at": "zone-boundary point k = (0, 0.5, 1)", "valence_spin_splitting_meV": 0, "valence_spin_splitting_coefficient_α_eV_Å": 0, "conduction_spin_splitting_meV": 0, "conduction_spin_splitting_coefficient_α_eV_Å": 0}, "structure": {"cell": {"a": 7.076, "c": 21.473}, "sites": [["Fr", "6c", 0, 0, 0.195], ["Pt", "3a", 0, 0, 0], ["Pt", "9e", 0.5, 0, 0], ["S", "18h", 0.1627, 0.8373, 0.6118]], "relaxed_in": "r²SCAN+rVV10", "starting_structure": "a guess, made by putting other elements into another crystal's structure, with its cell estimated from like compounds, by learned potentials and a fit to DFT's volumes"}, "ground_state": {"method": "r²SCAN+rVV10", "program": "dft", "energy_above_hull_meV_per_atom": 0, "magnetic_order": "none"}, "notes_on_the_results": {"notes": ["Without the coupling, neither edge is a threefold level that lies clear of the other bands, so no split-off energy is given."]}, "run_times": {"this_property": ["r²SCAN single point, 2 runs (12 atoms): 13 s (50 k-points) and 25 s (162 k-points) on 4 vCPUs (Intel Xeon).", "r²SCAN single point with band energies, 3 runs (12 atoms, 50 k-points): from 18 s (bands at 15 k-points) to 31 s (bands at 36 k-points) on 4 vCPUs (Intel Xeon), summing to 77 s.", "r²SCAN+SOC single point with band energies (12 atoms, 50 k-points, with a search for the band edges over many further k-points): 4.4 min on 16 vCPUs (Intel Xeon).", "Together these used 79 vCPU-minutes."]}}